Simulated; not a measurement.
{"formula": "Zr2TiInN", "space_group": "P4/mmm", "property": "surface energy and work function", "of": {"face": "(1 1 0)", "termination": "half a plane of Zr, with TiInN at 1.62 Å beneath it as cut"}, "method": {"name": "r²SCAN on a slab", "program": "dft", "known_error": "In our r²SCAN tests on four faces of Fe and Ni, work functions were 0.25 to 1.0 eV too low, and Fe's mean surface energy matched measurement; other magnets' are untested."}, "notes": ["The slab was started in the crystal's magnetic order, and no other was tried at the face.", "The surface stress is rough: in our test on one face of a metal, it went from 0.8 to 1.9 N/m with the mesh and the thickness.", "The moments are sizes, for each element's outermost atoms, however deep those lie. Each is within a sphere whose radius is about 0.4 of its atom's shortest bond, so a change in that bond at the face changes the value by that alone.", "The cut leaves half of one plane on each side, and a face that ends in a whole plane can have very different values.", "The slab is bare and stoichiometric. A learned potential (PET-OMat) chose its cut and starting positions, from which r²SCAN relaxed it. A reconstruction may have been missed, and no other thickness was tried.", "The remaining notes are on the crystal's structure and ground state.", "r²SCAN can give a metal moments that are too large, or that the real one lacks, and can choose the wrong order."], "caution": "Some of these results are doubtful; see the notes after them.", "values": {"surface_energy_J_per_m2": 2.1, "work_function_eV": 2.96, "tensile_surface_stress_averaged_over_directions_N_per_m": 0.6, "outer_atoms_move_out_from_slab_middle_A": {"Zr": -0.3}, "moment_within_spheres_of_topmost_atoms_μB": {"Ti": 0.46}, "their_moment_within_spheres_in_the_crystal_μB": {"Ti": 0.48}}, "structure": {"cell": {"a": 4.586, "c": 4.084}, "sites": [["Zr", "2e", 0, 0.5, 0.5], ["Ti", "1a", 0, 0, 0], ["In", "1c", 0.5, 0.5, 0], ["N", "1b", 0, 0, 0.5]], "relaxed_in": "r²SCAN", "starting_structure": "a calculated one from the Alexandria database", "slab": {"atoms": 40, "thickness_A": 13.0, "surface_cell": {"a": 6.49, "b": 8.17, "gamma": 90.0}}}, "ground_state": {"method": "r²SCAN", "program": "dft", "energy_above_hull_meV_per_atom": 37, "magnetic_order": "antiferromagnetic"}, "notes_on_the_results": {"notes": ["Those differ slightly, which adds to the error of any difference between the runs, and can by itself fail a check.", "The cut breaks 15.1 Zr–In (3.07 Å), 15.1 Zr–Ti (3.07 Å), 15.1 Zr–Zr (3.24 Å), 7.6 Ti–In (3.24 Å) and 7.6 Zr–N (2.29 Å) bonds per nm², for the two new faces together.", "Another cut of this face gives 1.98 J/m², as the mean of its two sides."]}, "run_times": {"this_property": ["The learned potential PET-OMat, first guess at the structure, which DFT may not use (10 atoms): 9 s on 4 vCPUs (AMD EPYC).", "The learned potential PET-OMat, screening and relaxations of candidate slabs, 3 runs (at most 96 atoms): from 35 s (1 face) to 3.5 min (12 faces) on 16 vCPUs, summing to 4.7 min.", "r²SCAN relaxation in a fixed cell (30 atoms, 40 k-points, spin-polarised, cell with vacuum, 4 steps): 6.4 min on 16 vCPUs (Intel Xeon).", "r²SCAN single point, 7 runs (spin-polarised): from 36 s (10 atoms, 1,152 k-points) to 4.0 min (40 atoms, 63 k-points, cell with vacuum) on 16 vCPUs (Intel Xeon), summing to 13 min.", "r²SCAN relaxation in a fixed cell, 3 runs (spin-polarised, cell with vacuum): from 63 s (20 atoms, 64 k-points, 5 steps) to 4.8 min (40 atoms, 30 k-points, 6 steps) on 16 vCPUs (Intel Xeon), summing to 9.4 min.", "Together these used 8.9 vCPU-hours.", "These runs were for 4 cuts of its faces together."]}}